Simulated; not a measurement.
{"formula": "NaTiF5", "space_group": "C2/c", "property": "refractive index and optical absorption", "method": {"name": "r²SCAN by independent particles, moved to HSE06's gap, without excitons, local fields, phonons or spin–orbit coupling", "program": "dft", "known_error": "In our tests on 54 crystals with direct gaps over 1.2 eV, it missed the refractive index measured below the gap by 3% on average, while Abbe numbers were about a quarter too high, and absorption near the edge was often only half the measured."}, "notes": ["The onsets share the error of HSE06's gap. We have no test on such crystals, and in our tests on other compounds of early transition metals HSE06 was usually wider than the measured gap, mostly an edge of absorption, by 0.4 to 1.0 eV.", "The remaining notes are on the crystal's structure and ground state.", "The gap of a halide in r²SCAN is typically 25 to 35% too narrow, by our tests."], "structure": {"cell": {"a": 8.972, "b": 6.505, "c": 7.695, "beta": 115.57}, "sites": [["Na", "4e", 0, 0.4772, 0.25], ["Ti", "4a", 0, 0, 0], ["F", "4e", 0, 0.0465, 0.25], ["F", "8f", 0.013, 0.2815, 0.9784], ["F", "8f", 0.2252, 0.0183, 0.6154]], "relaxed_in": "r²SCAN", "starting_structure": "a calculated one from the Alexandria database"}, "values": {"refractive_index_at_long_wavelengths": 1.49, "electronic_permittivity": 2.21, "refractive_index_at_589_nm": 1.5, "refractive_index_at_589_nm_by_polarisation": {"along c": 1.43, "along b": 1.53, "perpendicular to the bc plane": 1.55}, "birefringence_at_long_wavelengths": 0.112, "birefringence_at_589_nm": 0.121, "abbe_number": 45, "onset_of_direct_absorption_at_1_per_μm_eV": 6.86, "onset_above_band_gap_eV": 0.55, "onset_of_direct_absorption_at_10_per_μm_eV": 7.06, "direct_absorption_at_589_nm_per_μm": 0, "efficiency_of_an_ideal_solar_cell_0.5_μm_thick_by_direct_absorption_percent": 0.0}, "ground_state": {"method": "r²SCAN", "program": "dft", "energy_above_hull_meV_per_atom": 1, "magnetic_order": "none"}, "notes_on_the_results": {"notes": ["Every transition is moved up by 1.65 eV, which makes the least direct gap 6.32 eV, as in HSE06. That is also its band gap, to within 0.02 eV.", "The transition across r²SCAN's least direct gap, at Γ, is forbidden or nearly so: its Kane energy 2|p|²/m is under 0.01 eV. The first transition at that point whose mean Kane energy is 1 eV or more lies 1.41 eV higher.", "Direct absorption that is under 1 per μm, but can still matter in a thick piece, begins at the least direct gap of 6.32 eV.", "Some polarisation reaches 1 per μm at 6.84 eV, and at 7.07 eV all of them do, a spread of 0.23 eV. The first polarisation lies along b and the last along c, 90° apart.", "Up to 13 eV, the mean ε₂, smoothed by 0.1 eV, has peaks of 5.4 at 7.6 eV, 1.2 at 8.9 eV and 3.4 at 11.4 eV."]}, "run_times": {"this_property": ["HSE06 single point with band energies (14 atoms, 32 k-points, bands at 4 k-points): 9 s on 16 vCPUs (AMD EPYC).", "r²SCAN single point with independent-particle optics (14 atoms, 100 k-points, 110 bands, k·p interpolation between the k-points): 81 s on 4 vCPUs (Intel Xeon).", "r²SCAN single point with independent-particle optics (14 atoms, 100 k-points, 1 k-point for the optics, 38 empty bands): 22 s on 4 vCPUs (Intel Xeon).", "Together these used 9.3 vCPU-minutes."]}}